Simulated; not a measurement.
{"formula": "AgInGeS4", "space_group": "I-4", "property": "Seebeck coefficient against doping and temperature", "of": {"carriers": "electrons"}, "method": {"name": "Boltzmann equation at a constant relaxation time, on r²SCAN's bands with spin–orbit coupling and without rVV10", "program": "The DFT code and BoltzTraP2 26.3.1", "known_error": "In our only tests with gaps over 1 eV in r²SCAN, on three oxides and TiCoSb, whose gaps reach 2.2 eV, it fell short of all 14 measured coefficients, typically by a third."}, "notes": ["BoltzTraP2 interpolated the bands from 237 k-points that symmetry leaves distinct, and misses further points near the edges by about 1 meV.", "Each mass is that of one parabolic band with as many electrons and the same conductivity or Seebeck coefficient.", "The values without an axis are for grains of all orientations side by side.", "While one sign of carrier conducts, the coefficient depends on how the relaxation time changes with energy, and not on its length. The second set of values has scattering in proportion to the density of states, which in doped crystals missed measurements by more, nearly always falling short, and sometimes had the wrong sign.", "The highest power factor is sought among the dopings of 10¹⁷ to 10²¹ per cm³ that give the coefficient the carriers' own sign, and leave the Fermi level within 0.5 eV of the gap.", "Doping only moves the Fermi level in the static crystal's bands, which is crude at 10²¹ per cm³. Phonon drag and polarons are left out, and whether the crystal can be so doped or so heated isn't calculated.", "The remaining notes are on the crystal's structure and ground state.", "r²SCAN+rVV10 puts Cu's and Ag's filled d levels too high, so such a compound's gap is typically 0.6 to 1.1 eV too narrow, and can close."], "caution": "Some of these results are doubtful; see the notes after them.", "structure": {"cell": {"a": 5.84, "c": 9.918}, "sites": [["Ag", "2a", 0, 0, 0], ["In", "2b", 0, 0, 0.5], ["Ge", "2c", 0, 0.5, 0.25], ["S", "8g", 0.232, 0.2601, 0.3579]], "relaxed_in": "r²SCAN+rVV10", "starting_structure": "a calculated one from the Alexandria database"}, "values": {"net_doping_per_cm3": [1e+18, 1e+19, 1e+20, 1e+21], "seebeck_coefficient_microvolt_per_K": {"300 K": [-325, -145, -40, null], "600 K": [-416, -226, -79, null], "900 K": [-474, -280, -116, null]}, "seebeck_coefficient_with_scattering_by_density_of_states_microvolt_per_K": {"300 K": [-273, -103, -16, null], "600 K": [-361, -173, -35, null], "900 K": [-412, -219, -58, null]}, "seebeck_coefficient_by_axis_microvolt_per_K": {"a": {"300 K": [-324, -145, -40, null], "600 K": [-416, -225, -78, null], "900 K": [-473, -279, -116, null]}, "c": {"300 K": [-325, -146, -41, null], "600 K": [-418, -227, -80, null], "900 K": [-474, -280, -116, null]}}, "conductivity_over_relaxation_time_1e18_per_ohm_m_s": {"300 K": [0.1, 0.98, 7.9, null], "600 K": [0.093, 0.91, 7.6, null], "900 K": [0.085, 0.83, 7.1, null]}, "conductivity_over_relaxation_time_by_axis_1e18_per_ohm_m_s": {"a": {"300 K": [0.11, 1.1, 8.5, null], "600 K": [0.1, 0.99, 8.2, null], "900 K": [0.092, 0.9, 7.6, null]}, "c": {"300 K": [0.083, 0.81, 6.7, null], "600 K": [0.078, 0.76, 6.5, null], "900 K": [0.071, 0.7, 6.0, null]}}, "fermi_level_above_the_conduction_band_bottom_eV": {"300 K": [-0.03, 0.05, 0.25, null], "600 K": [-0.12, 0.01, 0.24, null], "900 K": [-0.23, -0.05, 0.22, null]}, "conductivity_mass_in_electron_masses": {"300 K": [0.28, 0.29, 0.36, null], "600 K": [0.3, 0.31, 0.37, null], "900 K": [0.33, 0.34, 0.4, null]}, "seebeck_mass_in_electron_masses": {"300 K": [0.27, 0.27, 0.29, null], "600 K": [0.27, 0.28, 0.3, null], "900 K": [0.29, 0.29, 0.31, null]}, "highest_power_factor_over_relaxation_time_1e10_W_per_m_K2_s": {"300 K": 2.1, "600 K": 5.5, "900 K": 9.7}, "doping_at_that_power_factor_per_cm3": {"300 K": 1e+19, "600 K": 3e+19, "900 K": 7e+19}, "seebeck_coefficient_at_that_power_factor_microvolt_per_K": {"300 K": -135, "600 K": -140, "900 K": -141}, "gap_of_these_bands_eV": 2.06}, "ground_state": {"method": "r²SCAN+rVV10", "program": "dft", "energy_above_hull_meV_per_atom": 4, "magnetic_order": "none"}, "notes_on_the_results": {"notes": ["The bands have a gap of 2.06 eV, against a gap of 2.06 eV without spin–orbit coupling.", "Within 0.3 eV of their bottom, the conduction bands have minima at Γ (one valley).", "A null Seebeck coefficient at one doping is where the Fermi level would lie over 0.5 eV beyond the gap, which wasn't calculated."]}, "run_times": {"this_property": ["r²SCAN single point, 2 runs (7 atoms): 7 s (4×4×4 k-mesh) and 19 s (245 k-points) on 4 vCPUs (AMD EPYC).", "r²SCAN single point with band energies, 3 runs (7 atoms, 4×4×4 k-mesh): from 7 s (bands at 18 k-points) to 15 s (bands at 15 k-points) on 4 vCPUs (AMD EPYC), summing to 35 s.", "r²SCAN+SOC single point with band energies, 3 runs (7 atoms, 4×4×4 k-mesh): from 11 s (bands at 39 k-points) to 33 s (bands at 209 k-points) on 16 vCPUs (AMD EPYC), summing to 56 s.", "BoltzTraP2, band interpolation and Boltzmann transport (7 atoms, 12 bands, 237 irreducible k-points): 9 s on 4 vCPUs (AMD EPYC).", "BoltzTraP2, band interpolation and search for valleys (7 atoms, 12 bands, 237 irreducible k-points): 2 s on 4 vCPUs (AMD EPYC).", "Together these used 20 vCPU-minutes."]}}